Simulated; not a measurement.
{"material": "anatase TiO₂ with 2 Zn for Ti and 2 O vacancies in 8 formula units, in the lowest arrangement found, stress-free", "wanted": "its permittivity, soft modes and gap, as a capacitor's dielectric", "series": ["anatase TiO₂ with 2 M for Ti and 2 O vacancies in 8 formula units, in the lowest arrangement found, stress-free: M changes", "anatase TiO₂ with n times 1 Zn for Ti and 1 O vacancy, in the lowest arrangement found, stress-free: the share changes"], "method": "Plane-wave PAW DFT in VASP 6.6.1 (a patched build, r10 and r13), at 0 K and without spin, in a neutral periodic cell, Ti₆Zn₂O₁₄. It has a cutoff of 600 eV, mostly the GW potentials, a correction for Pulay stress, and 8 k-points, moved a quarter of a step off Γ. The learned potential PET-MAD relaxed all 90 distinct arrangements of the added and missing atoms. It then searched for distortions from 222 shaken starts, and PBEsol relaxed its lowest minimum. The arrangements had two searches, of which the second and longer favoured symmetric ones, and replaced the first only if PBEsol put it 3 meV per formula unit lower. Each functional relaxed the atoms and the lattice itself, and went on downhill wherever a vibration at Γ was unstable, alone or with a strain, whose stiffness was taken from the learned potential. So only distortions with this cell's period were tried. Since the functionals then had different forms of the anatase cell, r²SCAN+rVV10, PBEsol and the LDA each relaxed another functional's form too. That gave no minimum of this phase over 0.5 meV per formula unit below the one that each functional already had, which may be such a form itself. Force constants are by central differences: along all 63 directions in PBEsol, and along the soft and polar ones (18 in r²SCAN+rVV10 and 27 in the LDA) in the others, with PBEsol's between the rest. Optical permittivities and Born charges are by perturbation theory, which VASP doesn't have for meta-GGAs. So each permittivity that is labelled r²SCAN+rVV10 has that functional's structure and forces, but PBEsol's optical part and Born charges on that structure. For fields of 1 MV/cm, the atoms are relaxed at fixed strain under the field's forces on their zero-field Born charges, with the symmetry that the field leaves. Gaps are on a finer mesh through Γ. A hybrid's is for the r²SCAN+rVV10 structure, as PBEsol's gap there plus the hybrid's change from it on a coarse mesh. The dielectric-dependent hybrid is PBE0 with its share of exact exchange set to 1 over PBEsol's mean optical permittivity there. In r²SCAN+rVV10 the force on an atom of Zn has a numerical ripple as it crosses the real-space grid. That was measured by sliding the whole crystal rigidly, at one k-point, and taken off the force constants, though some of it remains in the structure and in the values in a field. ", "definitions": "Permittivities are relative and at fixed strain, for one domain with classical ions at 0 K, and have no part from moving walls, hopping defects or carriers. a, b and c are the conventional axes of the ideal anatase structure, as this cell deforms them. Where it shears them, values along a, b and c are along the three perpendicular directions that lie nearest to them. A mean is a third of the trace. A numerical range is for every force constant being 0.1 eV/Å² stiffer or softer, and a permittivity is given as over a value where a direction that carries a dipole is too flat to resolve. The permittivity between two fields is the change in electric displacement over the change in field, each applied to the relaxed cell. An axis's soft mode is the lowest transverse vibration that gives at least a tenth of the ions' permittivity along it, or else the one that gives most. Where several give about a tenth, a slight change in the forces can change which that is. A negative frequency is an imaginary one. A polar distortion is one that allows a polarisation which the ions on their ideal sites wouldn't, and may be only a dopant's off-centring. Shifts are from the nearest ideal sites, less the anions' mean shift. Their polarisation has no part from the electrons, and includes that of the atoms that move around a dopant or vacancy, which isn't ferroelectricity. Space groups hold within 0.012 Å, and coordinations are Hoppe's effective ones. A cell's framework is the bonds of the cations on Ti's sites, up to 1.3 times each one's mean length. The cell counts as its phase while it keeps most of the ideal framework's bonds, gains few others, and keeps roughly its shape, so it may be tilted, distorted, or rebuilt around a dopant.", "known_errors": ["Against measurements, where the first method is judged by marks that were set beforehand. In these checks alone, a cell with any polar distortion counts as having a 1/ε of 0, since none of the measured crystals is ferroelectric.", "1/ε of rutile, anatase, SnO₂ and GeO₂ at room temperature, in r²SCAN+rVV10, PBEsol and the LDA: 7 values are off by a mean 27%, 31% and 21%, or with signs −23%, −31% and −19% (mark 20%). That misses.", "1/ε of rutile, titanates and BaZrO₃ under 50 K, in r²SCAN+rVV10, PBEsol and the LDA: 6 values are off by a mean 32%, 49% and 31%, or with signs −27%, −49% and −2.7% (mark 20%). That misses.", "1/ε between undoped oxides or their axes, in r²SCAN+rVV10, PBEsol and the LDA: 20 changes are off by 23%, 24% and 26% of their mean size (mark 50%); the sign is right in 20, 20 and 20 of 20 (mark 80%). That passes. Scored again afterwards, with each polar cell's own permittivity: 20 changes are off by 24%, 26% and 26% of their mean size; the sign is right in 20, 19 and 20 of 20.", "1/ε with doping or alloying, in rutile, perovskites and MgO, where Al in rutile has only a sign, in r²SCAN+rVV10, PBEsol and the LDA: 7 changes are off by 132%, 122% and 136% of their mean size (mark 50%); the sign is right in 8, 5 and 7 of 10 (mark 80%). That misses. Scored again afterwards, with each polar cell's own permittivity: 7 changes are off by 62%, 72% and 63% of their mean size; the sign is right in 8, 6 and 7 of 10.", "SrTiO₃'s permittivity between ±1 MV/cm at room temperature, from a fit that is probably extrapolated, and which of two directions in rutile a field lowers more, in r²SCAN+rVV10, PBEsol and the LDA: 1 value is off by 39%, 54% and 17%, or with signs 39%, 54% and 17% (mark 30%); the sign is right in 1, 1 and 1 of 1 (mark 100%). That misses.", "Undoped oxides' soft modes at room temperature, in r²SCAN+rVV10, PBEsol and the LDA: 11 values are off by a mean 17%, 27% and 15%, or with signs −14%, −27% and −9% (mark 15%). That misses.", "Undoped oxides' lattice constants at room temperature, in r²SCAN+rVV10, PBEsol and the LDA: 12 values are off by a mean 0.2%, 0.3% and 1.2%, or with signs −0.2%, −0.3% and −1.2% (mark 0.5%). That passes.", "Undoped oxides' optical permittivity, which for the first method is PBEsol's on its structure, in r²SCAN+rVV10, PBEsol and the LDA: 7 values are off by a mean 15%, 16% and 15%, or with signs 15%, 16% and 15% (mark 10%). That misses.", "Undoped oxides' gaps, mostly optical ones, in HSE06, the dielectric-dependent hybrid, r²SCAN+rVV10, PBEsol and the LDA: 18 values are off by a mean 8%, 6%, 29%, 42% and 40%, or with signs −2.6%, 3.0%, −29%, −42% and −40% (mark 10%); 11 changes are off by 38%, 20%, 38%, 48% and 43% of their mean size (mark 50%); the sign is right in 10, 11, 10, 9 and 10 of 11 (mark 80%). That passes.", "A ferroelectric cell's permittivity is that of one frozen domain. So a dopant or strain that makes it more polar can lower it here, and yet raise it at room temperature, by bringing the Curie point nearer. No such permittivity has a check against measurements.", "A finer k-mesh moved a soft mode's force constant by up to 0.1 eV/Å² in rutile, anatase and SrTiO₃, which is about 3% of a permittivity of 100, and 30% of one of 1,000. Equivalent axes can differ by as much. Four cases were repeated whole on finer meshes, which moved their gaps by under 1%.", "In the first 63 repeats in Quantum ESPRESSO, with other potentials, PBEsol's 1/ε differed by a median 3%. Soft crystals differed more: KTaO₃'s permittivity was about 330 here and 2,500 there, and BaO's 109 and 75.", "A doped cell is one arrangement, and not an average over them. So the arrangement, and the cell's shape, can decide the sign of a change, and of a trend with the share.", "The learned potential slightly favours polar forms. Of the first 135 cells that were searched again from another seed, two ended lower, by 1 and 4 meV per formula unit. "], "doubts": ["Some of these results are doubtful; see the notes after them."], "static_permittivity_along_a_b_c": {"r²SCAN+rVV10": [15.4, 24.2, 19.8], "PBEsol": [15.7, 25.5, 20.7], "LDA": [16.1, 33.1, 25.3]}, "mean_static_permittivity": {"r²SCAN+rVV10": 19.8, "PBEsol": 20.6, "LDA": 24.9}, "principal_static_permittivities": {"r²SCAN+rVV10": [15.1, 19.8, 24.5], "PBEsol": [15.3, 20.7, 25.9], "LDA": [15.8, 25.3, 33.4]}, "optical_permittivity_along_a_b_c": {"PBEsol on the r²SCAN+rVV10 structure": [5.38, 5.23, 5.34], "PBEsol": [5.36, 5.18, 5.28], "LDA": [5.52, 5.67, 5.92]}, "along each form's most polarisable axis (b in r²SCAN+rVV10 and PBEsol, by PBEsol's values; b in the LDA)": {"static_permittivity's_numerical_range": {"r²SCAN+rVV10": [23.6, 24.8], "PBEsol": [24.8, 26.3], "LDA": [32.3, 34.1]}, "permittivity_between_fields_of_±1_MV_per_cm": {"r²SCAN+rVV10": 24.1, "PBEsol": 25.5, "LDA": 33.4}, "energy_stored_in_each_field_J_per_cm3": {"r²SCAN+rVV10": [1.02, 1.02], "PBEsol": [1.08, 1.08], "LDA": [1.44, 1.44]}}, "soft_mode_along_a_b_c_per_cm": {"r²SCAN+rVV10": [437, 115, 240], "PBEsol": [427, 95, 231], "LDA": [461, 111, 228]}, "its_share_of_the_ions'_permittivity": {"r²SCAN+rVV10": [0.17, 0.24, 0.11], "PBEsol": [0.14, 0.25, 0.13], "LDA": [0.13, 0.26, 0.14]}, "the_cell's_lowest_and_highest_optical_vibration_per_cm": {"PBEsol": [66, 913]}, "gap_eV": {"r²SCAN+rVV10": 3.22, "PBEsol": 2.87, "LDA": 2.59, "HSE06": 4.55, "dielectric-dependent hybrid": 4.68}, "dielectric-dependent_hybrid's_share_of_exact_exchange": 0.188, "space_group": {"r²SCAN+rVV10": "P2_1, whose arrangement is itself polar", "PBEsol": "P2_1, whose arrangement is itself polar", "LDA": "P2_1, whose arrangement is itself polar"}, "a_b_c_A": {"r²SCAN+rVV10": [3.384, 3.845, 10.242], "PBEsol": [3.377, 3.868, 10.265], "LDA": [3.42, 3.688, 9.972]}, "angles_deg": {"r²SCAN+rVV10": [90.0, 90.0, 91.5], "PBEsol": [90.0, 90.0, 91.4], "LDA": [90.0, 90.0, 90.7]}, "volume_per_formula_unit_A3": {"r²SCAN+rVV10": 33.31, "PBEsol": 33.51, "LDA": 31.45}, "what_explains_them_in_r²SCAN+rVV10": {"by_element": {"Ti": {"mean_bond_A": 1.877, "shortest_bond_A": 1.783, "coordination": 4.6, "largest_shift_A": 0.93, "mean_PBEsol_born_charge_along_a_b_c_e": [5.24, 5.2, 5.33]}, "Zn": {"mean_bond_A": 2.005, "shortest_bond_A": 1.911, "coordination": 4.5, "largest_shift_A": 1.24, "mean_PBEsol_born_charge_along_a_b_c_e": [2.44, 2.35, 2.56]}, "O": {"largest_shift_A": 1.26, "mean_PBEsol_born_charge_along_a_b_c_e": [-2.6, -2.56, -2.65]}}, "framework's_bonds": {"ideal": 42, "lost": 4, "new": 4}, "cations_on_the_sites_beside_each_anion_vacancy": ["Ti Ti Ti", "Ti Ti Ti"], "valence_edge": {"over_the_mean_potential_at_the_oxygen_cores_eV": 122.53, "elements'_shares": {"O": 0.78, "Zn": 0.19}}, "conduction_edge": {"over_the_mean_potential_at_the_oxygen_cores_eV": 125.75, "elements'_shares": {"Ti": 0.93, "O": 0.06}}}, "changes": {"from": "anatase TiO₂, stress-free", "1000 over the mean static permittivity": {"r²SCAN+rVV10": 29.5, "PBEsol": 29.1, "LDA": 17.8, "methods_agree_on_the_sign": "yes"}, "the permittivity between fields of ±1 MV/cm along the most polarisable axis": {"r²SCAN+rVV10": -33.2, "PBEsol": -37.1, "LDA": -19.7, "methods_agree_on_the_sign": "yes"}, "the gap, in eV": {"r²SCAN+rVV10": 0.67, "PBEsol": 0.73, "LDA": 0.48, "HSE06": 0.86, "dielectric-dependent hybrid": 1.18, "methods_agree_on_the_sign": "yes"}}, "r²SCAN+rVV10_structure": {"cell_A": [[3.338, 3.799, 0.0], [3.43, -3.89, 0.0], [0.0, 0.0, -10.242]], "fractional_positions": {"Ti": "0.9740 0.5352 0.5008; 0.3813 0.1214 0.5149; 0.1187 0.8786 0.0149; 0.8297 0.1788 0.7390; 0.6703 0.8212 0.2390; 0.5260 0.4648 0.0008", "Zn": "0.0771 0.3899 0.2239; 0.4229 0.6101 0.7239", "O": "0.8285 0.5876 0.3329; 0.1387 0.3491 0.6528; 0.4023 0.1433 0.0521; 0.2059 0.3428 0.4082; 0.5670 0.9484 0.6649; 0.9330 0.0516 0.1649; 0.0977 0.8567 0.5521; 0.2941 0.6572 0.9082; 0.6715 0.4124 0.8329; 0.6558 0.3991 0.5761; 0.8442 0.6009 0.0761; 0.5425 0.9916 0.3765; 0.9575 0.0084 0.8765; 0.3613 0.6509 0.1528"}}, "notes_on_the_results": {"doubts": ["The anatase cell ends in another form in the LDA than in r²SCAN+rVV10 and PBEsol, so their values are for different structures, in which some distances differ by about 0.8 Å or more, even at one volume.", "From some starts the learned potential relaxed the anatase cell into another structure, which it put about 126 meV per formula unit lower, so that cell is probably only metastable.", "The anatase cell is partly rebuilt, since in r²SCAN+rVV10 and PBEsol its framework has 4 bonds that the ideal phase lacks.", "The anatase cell is partly rebuilt, since in the LDA its framework has 6 bonds that the ideal phase lacks.", "The anatase cell is at the edge of what counts as that phase, since in the LDA its bonds or its shape have changed by more than the search itself allowed."]}, "run_times": ["a search with the learned potential PET-MAD (22 atoms): 213 s on 16 vCPUs (Intel Xeon).", "a search with the learned potential PET-MAD (22 atoms): 190 s on 32 vCPUs (Intel Xeon).", "PBEsol relaxation in VASP, 3 runs (22 atoms): 90 to 454 s each on 16 vCPUs (AMD EPYC, Intel Xeon).", "PBEsol forces on displaced atoms in VASP, 3 runs (22 atoms): 770 to 1,211 s each on 16 vCPUs (AMD EPYC, Intel Xeon).", "r²SCAN+rVV10 relaxation in VASP, 4 runs (22 atoms): 906 to 1,407 s each on 16 vCPUs (AMD EPYC, Intel Xeon).", "PBEsol permittivity and Born charges by perturbation theory in VASP, 2 runs (22 atoms): 476 to 674 s each on 16 vCPUs (AMD EPYC, Intel Xeon).", "r²SCAN+rVV10 forces on displaced atoms in VASP, 3 runs (22 atoms): 796 to 1,192 s each on 16 vCPUs (AMD EPYC, Intel Xeon).", "r²SCAN+rVV10 forces on a crystal that slides across the grid in VASP, 2 runs (22 atoms): 653 to 1,106 s each on 16 vCPUs (AMD EPYC).", "LDA relaxation in VASP, 2 runs (22 atoms): 445 to 636 s each on 16 vCPUs (AMD EPYC).", "LDA forces on displaced atoms in VASP, 3 runs (22 atoms): 134 to 775 s each on 16 vCPUs (AMD EPYC).", "r²SCAN+rVV10 relaxation under constant forces in VASP (22 atoms): 789 s on 16 vCPUs (AMD EPYC).", "r²SCAN+rVV10 levels on a fine mesh in VASP (22 atoms): 335 s on 16 vCPUs (Intel Xeon).", "PBEsol relaxation under constant forces in VASP (22 atoms): 144 s on 16 vCPUs (AMD EPYC).", "PBEsol levels on a fine mesh in VASP, 2 runs (22 atoms): 189 to 251 s each on 16 vCPUs (AMD EPYC, Intel Xeon).", "LDA permittivity and Born charges by perturbation theory in VASP (22 atoms): 413 s on 16 vCPUs (AMD EPYC).", "LDA relaxation under constant forces in VASP (22 atoms): 123 s on 16 vCPUs (Intel Xeon).", "LDA levels on a fine mesh in VASP (22 atoms): 190 s on 16 vCPUs (AMD EPYC).", "HSE06 single point in VASP (22 atoms): 607 s on 32 vCPUs (Intel Xeon).", "dielectric-dependent hybrid single point in VASP (22 atoms): 448 s on 32 vCPUs (AMD EPYC).", "a relaxation with the learned potential PET-MAD (22 atoms): 43 s on 8 vCPUs (AMD EPYC)."]}